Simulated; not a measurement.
{"formula": "Ta2NbRu", "space_group": "Fm-3m", "property": "plasma frequency and Fermi velocity", "method": {"name": "r²SCAN", "program": "The DFT code and BoltzTraP2 26.3.1", "known_error": "In our tests on 28 metals, its plasma frequencies missed the measured ones by 13% in the median and were mostly too high, most of all in the magnets Fe and FeSn, at 1.7 and 2.6 times the measured."}, "notes": ["BoltzTraP2 interpolated the bands from 256 irreducible k-points. The sums over the Fermi surface are at 300 K, without spin–orbit coupling. The plasma frequency is Drude's, unscreened. All electrons are taken to have one mean free path λ, which isn't calculated. Correlations that make electrons heavier are left out."], "values": {"plasma_frequency_eV": 5.72, "rms_fermi_velocity_1e5_m_per_s": 6.01, "resistivity_times_mean_free_path_1e-16_ohm_m2": 9.73}, "structure": {"cell": {"a": 6.424}, "sites": [["Ta", "8c", 0.25, 0.25, 0.25], ["Nb", "4a", 0, 0, 0], ["Ru", "4b", 0.5, 0.5, 0.5]], "relaxed_in": "r²SCAN", "starting_structure": "a calculated one from the Materials Project"}, "ground_state": {"method": "r²SCAN", "program": "dft", "energy_above_hull_meV_per_atom": 20, "magnetic_order": "none"}, "notes_on_the_results": {"notes": ["On their own k-mesh, these sums have 0.57 states per eV and atom at the Fermi level.", "The remaining notes are on the crystal's structure and ground state.", "The crystal lies 20 meV per atom above another structure of this formula, one from OQMD in space group P4/mmm."]}, "run_times": {"this_property": ["r²SCAN single point with band energies, 5 runs (4 atoms, 9×9×9 k-mesh): from 8 s (bands at 47 k-points) to 20 s (bands at 320 k-points) on 4 vCPUs (Intel Xeon), summing to 69 s.", "BoltzTraP2, band interpolation and Boltzmann transport, 3 runs (4 atoms, 5 bands): from 8 s (47 irreducible k-points) to 11 s (256 irreducible k-points) on 4 vCPUs (AMD EPYC), summing to 28 s.", "Together these used 6.5 vCPU-minutes."]}}